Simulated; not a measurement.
{"formula": "Tm4O4(BO3)Cl", "space_group": "P2_1/c", "property": "point defect", "of": {"defect": "Be on B's site"}, "method": {"name": "r²SCAN supercell at one k-point, searched from several starting structures in PBEsol, corrected for its size, and set against HSE06's band edges", "program": "VASP 6.6.1, with our DFT code for the band edges and the permittivity, and pydefect 0.10.1 for the correction", "known_error": "Twenty-four acceptors' levels were 0.26 eV from measured ones on average, and mostly too deep; formation energies were 0.5 eV off for Schottky and Frenkel pairs, nearly all in halides, and a like calculation of neutral oxygen vacancies was 0.8 eV off."}, "notes": ["Charges from +1 to −1 were calculated, in a supercell of 104 atoms whose images lie 11.5 Å apart. There, at one mean-value k-point, away from Γ, VASP relaxed eight defect structures with PBEsol, and then, with r²SCAN, the best at each charge that the defect held. A relaxation stops, often at its first step in the second functional, once it is predicted to gain under 4 meV more in the first or 8 meV in the second, and that gain is counted. One that runs out of steps may have up to 50 meV left. The size correction (after Kumagai and Oba) uses a static permittivity of 9.2 to 12.7 by axis.", "Aligned by the mean electrostatic potential, HSE06's valence-band top lies 0.73 eV below r²SCAN's, and its conduction-band bottom 0.27 eV above r²SCAN's, whose gap is 5.53 eV with the supercell's settings. The 4f electrons of Tm are held in the core, so any band edge, level or trapping that they would bring is left out. Unless it is said below, a deep level stays put while those edges move, so its depth changes by that edge's shift.", "The remaining notes are on the crystal's structure and ground state.", "Tm is calculated as trivalent, with its 4f electrons held in the core, so their moment and levels are left out. Its PAW file is pslibrary's, regenerated with an added f projector that was set by agreement with VASP.", "Tm's empty 4f level may really lie below the conduction band, and narrow the gap.", "The gap in r²SCAN is usually too narrow, unless a real 4f level lies inside it."], "caution": "Some of these results are doubtful; see the notes after them.", "structure": {"cell": {"a": 8.403, "b": 7.875, "c": 11.953, "beta": 118.92}, "sites": [["Tm", "4e", 0.0677, 0.1403, 0.4184], ["Tm", "4e", 0.0722, 0.6169, 0.4067], ["Tm", "4e", 0.295, 0.1239, 0.7768], ["Tm", "4e", 0.3178, 0.6147, 0.7778], ["B", "4e", 0.3701, 0.1317, 0.0859], ["O", "4e", 0.04, 0.1226, 0.5971], ["O", "4e", 0.0765, 0.6205, 0.5928], ["O", "4e", 0.1809, 0.1176, 0.2825], ["O", "4e", 0.1874, 0.6374, 0.2716], ["O", "4e", 0.2705, 0.1091, 0.9559], ["O", "4e", 0.3869, 0.2072, 0.6334], ["O", "4e", 0.4415, 0.5022, 0.6674], ["Cl", "4e", 0.3802, 0.6552, 0.0293]], "relaxed_in": "r²SCAN", "starting_structure": "a calculated one from the Materials Project"}, "values": {"host_band_gap_eV": 6.53, "stable_charges": [1, 0, -1], "transition_levels": [{"charges": "+1/0", "above_valence_band_eV": 0.65, "below_conduction_band_eV": 5.88}, {"charges": "0/-1", "above_valence_band_eV": 1.15, "below_conduction_band_eV": 5.38}], "formation_energy_with_fermi_level_at_valence_band_top_eV": {"+1": 1.45, "0": 2.1, "-1": 3.25}, "formation_energy_with_fermi_level_in_mid_gap_eV": -0.02, "growth_for_these_energies": {"favours_the_defect": "most", "chemical_potentials_from_elements_at_0_K_eV": {"Be": -4.59, "B": -5.09}, "in_equilibrium_with": ["Cl₂ gas at 1000 K and 1 bar", "solid Tm₂O₃ from the Materials Project", "solid TmBO₃ (structure by analogy)", "solid TmOCl from the Materials Project", "solid BeO from the Materials Project"]}, "unpaired_electrons": {"+1": 0, "0": 1, "-1": 0}, "capture_of_a_carrier": {"charge_before": 0, "captures": "electron", "zero_phonon_line_eV": 5.38, "relaxation_energy_eV": 1.31, "mean_phonon_energy_meV": 61, "huang_rhys_factor": 21.6, "classical_barrier_to_nonradiative_capture_eV": 3.17, "emission_peak_if_radiative_eV": 4.08, "emission_width_at_300_K_eV": 0.73}}, "ground_state": {"method": "r²SCAN", "program": "our DFT code", "energy_above_hull_meV_per_atom": 2, "magnetic_order_without_4f_moments": "none"}, "notes_on_the_results": {"notes": ["At a charge of −1, it has 3 O at 1.50 to 1.52 Å, where B had 3 O at 1.37 Å. At a charge of 0, with one unpaired electron and 79% of the atoms' spin on two O, it has 3 O at 1.47 to 1.50 Å, where B had 3 O at 1.37 Å. At a charge of +1, it has 3 O at 1.46 to 1.62 Å, where B had 3 O at 1.37 Å, and lies 0.7 Å off the site, and one O atom has moved 0.7 Å off its site, and two O have formed a bond of 1.51 Å.", "The competing phases have Tm only as trivalent, so a real phase with another valence could raise the defect's least cost. These energies put the crystal 2 meV per atom above its competing phases of other formulas, which is within the functional's error, so it is taken as level with them, which narrows the chemical potentials' range or fixes them.", "At a charge of 0 the defect can capture an electron from the conduction-band bottom, which frees 5.38 eV. The atoms then move, by 5.1 amu^½ Å in mass-weighted distance, and give 1.31 eV to phonons, so the emission peaks at 4.08 eV. Of that relaxation, 0.35 eV is the correction for the cell's size, mostly for the ions' polarisation beyond it. The motion and its forces are only those within the cell. By the forces that set off that motion, the phonons' mean energy is 61 meV, and so the Huang–Rhys factor is 22. That makes the band 0.66 eV wide at half its height in the cold, and 0.73 eV at 300 K. The two states' parabolas cross 3.2 eV up, which is the classical barrier to capture without light. Any error in HSE06's gap passes into these energies. Stiff modes rule the phonons' mean energy, so the Huang–Rhys factor is a lower bound. The electron is taken from its band's edge, though by this method it first traps itself in this crystal, by perhaps 0.82 eV, which would lower the zero-phonon line by as much. In our tests in GaN, this method's emission peaks were 0.15 to 0.9 eV too low.", "Cl₂ and O₂ are taken as no richer than at 1000 K and 1 bar, and all else is at 0 K. With the Fermi level less than 3.29 eV below the conduction-band bottom its energy is below zero, so it would form until it had pushed the Fermi level back.", "The level (+1/0) lies inside r²SCAN's own valence band, and would leave the gap if it moved with that edge to HSE06's. By this method, the last hole at a charge of +1 is bound hardly more deeply, if at all, than one that traps itself in the perfect crystal, which gains 0.88 eV with its self-interaction avoided. So it may belong or pass to the host, and that charge may not be stable. This Be has no valence electron left to give once the defect's charge is −1, so at +1 the further holes are on the host's atoms. Only the nearest neighbours are listed, so longer bonds may be left out. HSE06 often makes so wide a gap too narrow, by a few tenths of an eV or, in the widest, by over 2 eV, so levels may lie further from one edge or both than is given, and one just inside the true gap may be missed. The edges' error also passes into the formation energies of charged states, and of those with a shallow or localised carrier."]}, "run_times": {"this_property": ["Our DFT code, r²SCAN single point (52 atoms, 18 k-points): 16 s on 16 vCPUs (AMD EPYC).", "Our DFT code, HSE06 single point with band energies (52 atoms, 12 k-points, bands at 1 k-point): 3.5 min on 32 vCPUs (AMD EPYC).", "Our DFT code, r²SCAN single point with band energies (52 atoms, 30 k-points, bands at 4 k-points): 17 s on 16 vCPUs (AMD EPYC).", "Our DFT code, r²SCAN DFPT Γ-point phonons, permittivity and Born charges with their ground state (52 atoms, 18 k-points, 32-point k-mesh for the field's response in a reduced basis): 62 min on 16 vCPUs (AMD EPYC).", "pydefect, finite-size charge corrections, 9 runs: 2 to 4 s each on 4 vCPUs (AMD EPYC), summing to 24 s.", "Its runs, timed or not, include those on the perfect crystal, and any on an element, but not those behind its hull of competing phases."]}}